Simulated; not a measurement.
{"formula": "YAc3P2N6", "space_group": "P-3m1", "property": "effective masses", "method": {"name": "r²SCAN without spin–orbit coupling or phonons, as the bare bands' conductivity masses, averaged over each edge's carriers at 300 K", "program": "The DFT code and BoltzTraP2 26.3.1", "known_error": "In our tests against HSE06 with spin–orbit coupling, r²SCAN's mean masses were 8% off for the electrons of 12 semiconductors and 13% off for the holes of nine, which were mostly too light."}, "notes": ["A carrier's mass is the harmonic mean over directions.", "The distance to the next band is the least at one k-point, among the states within 0.1 eV of the edge.", "The remaining notes are on the crystal's structure and ground state.", "The gap in r²SCAN is typically 20 to 30% too narrow, by our tests."], "values": {"electron_mass_mₑ": 0.75, "electron_masses_by_direction_mₑ": {"in the ab plane": 0.75, "along c": 0.74}, "electron_density_of_states_mass_mₑ": 1.1, "effective_density_of_conduction_states_at_300_K_per_cm3": 2.9e+19, "conduction_bottom_at": "K", "distance_to_the_next_conduction_band_eV": 1.11, "hole_mass_mₑ": 1.6, "hole_masses_by_direction_mₑ": {"in the ab plane": 2.0, "along c": 1.1}, "hole_density_of_states_mass_mₑ": 1.8, "effective_density_of_valence_states_at_300_K_per_cm3": 6.3e+19, "valence_top_at": "A", "distance_to_the_next_valence_band_eV": 0.39}, "structure": {"cell": {"a": 5.817, "c": 6.779}, "sites": [["Y", "1a", 0, 0, 0], ["Ac", "1b", 0, 0, 0.5], ["Ac", "2d", "1/3", "2/3", 0.1574], ["P", "2d", "1/3", "2/3", 0.6902], ["N", "6i", 0.1814, 0.8186, 0.7931]], "relaxed_in": "r²SCAN", "starting_structure": "a calculated one from the Alexandria database"}, "ground_state": {"method": "r²SCAN", "program": "dft", "energy_above_hull_meV_per_atom": 12, "magnetic_order": "none"}, "run_times": {"this_property": ["r²SCAN single point with band energies (12 atoms, 4×4×4 k-mesh, bands at 38 k-points): 22 s on 4 vCPUs (Intel Xeon).", "r²SCAN single point with band energies, 4 runs (12 atoms, 4×4×4 k-mesh): from 8 s (bands at 255 k-points) to 30 s (bands at 320 k-points) on 16 vCPUs, summing to 67 s.", "BoltzTraP2, band interpolation and Boltzmann transport (12 atoms, 4 bands, 485 irreducible k-points): 6 s on 4 vCPUs (Intel Xeon).", "Together these used 20 vCPU-minutes."]}}